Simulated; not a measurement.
{"formula": "WNi2Ir2", "space_group": "C2/m", "property": "electric field gradients and quadrupole couplings", "method": {"name": "r²SCAN", "program": "our DFT code", "known_error": "These runs use our DFT code's usual PAW data, as the ground state did."}, "notes": ["The gradients are for atoms at rest. Vzz is the tensor's principal value of largest size. A coupling is the size of eQVzz/h, for the isotope's tabulated quadrupole moment Q (Stone, IAEA, INDC(NDS)-0833, 2021).", "Spin–orbit coupling is left out, which can move the gradients at and beside W and Ir. In our tests it moved some heavy elements' by next to nothing, and Bi's in Bi₂Se₃ by over half.", "We haven't compared a gradient at W with measurement, so the known error doesn't cover it.", "The gradients are those of the magnetic state, whose order, uneven filling of the orbitals or slight distortion can give a site a gradient or an asymmetry that the structure's symmetry forbids. Where it makes a site's atoms differ, the largest is given. An NQR line leaves out the hyperfine field of that order, which would split it."], "caution": "Some of these results are doubtful; see the notes after them.", "values": {"sites": {"W": {"Vzz_1e21_V_per_m2": 12.3, "asymmetry": 0.62}, "Ni": {"Vzz_1e21_V_per_m2": 1.24, "asymmetry": 0.53, "isotope": "61Ni", "quadrupole_coupling_size_MHz": 4.87, "highest_NQR_line_MHz": 2.55}, "Ir": {"Vzz_1e21_V_per_m2": -8.24, "asymmetry": 0.48, "Vzz_axis": "along its bonds to Ni and W", "isotope": "191Ir", "quadrupole_coupling_size_MHz": 163, "highest_NQR_line_MHz": 84.3}}}, "structure": {"cell": {"a": 8.346, "b": 3.714, "c": 5.875, "beta": 134.08}, "sites": [["W", "2a", 0, 0, 0], ["Ni", "4i", 0.2022, 0, 0.8109], ["Ir", "4i", 0.4031, 0, 0.6012]], "relaxed_in": "r²SCAN", "starting_structure": "a calculated one from the Alexandria database"}, "ground_state": {"method": "r²SCAN", "program": "our DFT code", "energy_above_hull_meV_per_atom": 105, "magnetic_order": "ferromagnetic", "kind_of_order_is_decided_in_this_method": false}, "notes_on_the_results": {"notes": ["By Löwdin's projections in our DFT code, Ir's d orbitals hold 7.92 electrons, and dxy + dx²−y² − (dxz + dyz)/2 − dz² is −0.10, with z along the axis of Vzz. These counts move charge from anions to cations, so they compare only between sites with like neighbours, and to about 0.03 electron. A positive imbalance makes Vzz more positive, but uneven p orbitals, which aren't counted, often outweigh it.", "The gradient at Ir is less sure than the known error says.", "The gradient at Ni is less sure than the known error says. In our repeats of gradients over 0.3 × 10²¹ V/m² that passed our other checks, our DFT code's and VASP's sizes differed by over a quarter at 17 of 48 sites of Ni, against 4% of the sites of most other elements.", "At W and Ni, a coarser mesh of k-points may change the gradient by up to a quarter, or by 0.04 × 10²¹ V/m² where it is small.", "The remaining notes are on the crystal's structure and ground state.", "The magnetic order is undecided, since the lowest states are too close to rank with confidence. DFT often gives a metal weak moments that the real one lacks, so this one's may not be real.", "Spin–orbit coupling takes the ground state's largest spin moment from 0.29 to 0.20 μB."]}, "run_times": {"this_property": ["Our DFT code, r²SCAN single point with electric field gradients (5 atoms, 6,000 k-points, spin-polarised): 2.7 min on 16 vCPUs (Intel Xeon).", "Our DFT code, r²SCAN single point with electric field gradients on a coarser k-mesh as a check (5 atoms, 2,916 k-points, spin-polarised): 43 s on 16 vCPUs (Intel Xeon).", "Our DFT code, r²SCAN single point (5 atoms, 1,296 k-points, spin-polarised): 27 s on 16 vCPUs (Intel Xeon).", "Together these used 62 vCPU-minutes."]}}